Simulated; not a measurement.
{"material": "A free film of polar orthorhombic (Pca2₁) HfO2 with (001) faces, 6 layers of cations thick, at its crystal's own lattice, with 1 × (O replaced by 2 Cl) on each face of the cell", "series": ["A free film of polar orthorhombic (Pca2₁) HfO2 with (001) faces, 6 layers of cations thick, at its crystal's own lattice, with both faces ended alike. What changes is the ending.", "A free film of HfO2 with faces that come from the fluorite cube's {100}, 6 layers of cations thick, at its crystal's own lattice, with 1 × (O replaced by 2 Cl) on each face of the cell. What changes is the phase and its face.", "A free film of a compound in the phase polar orthorhombic (Pca2₁) with (001) faces, 6 layers of cations thick, at its crystal's own lattice, with 1 × (O replaced by 2 Cl) on each face of the cell. What changes is the compound."], "method": "Plane-wave PAW DFT in VASP 6.6.1, with static nuclei and a 600 eV cutoff, on a neutral periodic film of Hf12O22Cl4 with 14 Å of vacuum and a dipole correction. It was cut from the crystal's r²SCAN+rVV10 structure (indexed on a cell of 5.225, 5.015 and 5.038 Å at 90.0°, 90.0° and 90.0°), with a face of 5.015 × 5.225 Å at 90.0°. Energies are on a 2×2 k-mesh that is shifted off Γ. Levels are on a 2×2 one with Γ, which can miss a band's edge, and so are HSE06's energies, as differences from r²SCAN+rVV10's. One-shot HSE06 is HSE06's energy and levels on r²SCAN+rVV10's orbitals, without self-consistency. There is no vibrational energy, substrate or electrode. The learned potential PET-MAD, with an electrostatic term of ours, relaxed 858 arrangements of a face on 1 cut of the crystal, with the inside held, and then 63 whole films. It also relaxed 1 start made from the forms that like films take at another thickness or strain, in a smaller cell or in a like compound. With steps from PET-MAD, r²SCAN+rVV10 relaxed 7 structures, and this is the lowest. The others ended +0.03, +0.11, +0.11, +0.12, +0.15 and +0.20 eV from it. One that only DFT keeps may have little or no barrier against leaving its phase. No larger cell was searched, and no other phase unless this film or a like one fell into it. Every atom was free, with no symmetry. The other functionals' values are single points on that structure and on its crystal's. By our own marks, a film keeps its phase if at most a twentieth of its middle layers' bonds break, as few are new, and as vectors they lie within 0.35 Å of the crystal's on average. A bond that moves by over 1.2 Å counts as broken.", "known_errors": ["We have no measured energy for this sort of ending.", "The crystals' ionisation energies in HSE06, one-shot or self-consistent, against 9 from photoemission on oxides and GaN: 7% off on average (our mark is 10%), and 3 are too large in size; the changes between them are 71% off (mark 50%), and 24 of 27 go the right way. This missed our marks.", "A search with twice the effort, from another seed, found a lower form, by over 0.02 J/m², in 3 of 34 films with an ending or moved ions that keep their phase. The largest gain was 0.09 J/m², or 8% of their mean surface energy.", "The records give the forms so found, but a film with no such start may have missed as much.", "In PBEsol, Quantum ESPRESSO's energies for each area differ from VASP's by 1.1% on average, in 82 of our bare films.", "On average over the 348 of our bare HfO2 films that had both, one-shot HSE06 differs from self-consistent HSE06 by 0.3% in the energy for each area, +0.05 eV (+0.6%) in the ionisation energy and +0.13 eV (+2.5%) in the gap.", "Another code, our DFT code, with its own PAW files, puts the polar, antipolar and tetragonal crystals' r²SCAN+rVV10 energies over the monoclinic's within 2.1 meV per cation of VASP's, and within 3.5%."], "doubts": ["Some of these results are doubtful; see the notes after them."], "thickness_at_the_crystal's_density_nm": 1.51, "r²SCAN+rVV10_phase": "Of the 42 bonds that its middle has as cut, it has broken 8, and it has made 2 new. As vectors they lie 0.74 Å from the crystal's. The coordination there is 6.8. So it has left its phase, as it was cut. Of the compound's crystals that we calculated, each turned and strained to fit, the nearest to its middle is monoclinic (P2₁/c), with the atoms a root-mean-square 0.07 Å off, and the next is non-polar orthorhombic (Pbcn), at 0.40 Å.", "energies": {"about": "The film's energy over that of its crystal and the gases, for the area of its two faces, so it's their mean. The cell takes up 4 HCl and gives off 2 H2O, as free molecules at 0 K.", "excess_energy_J_per_m2": {"r²SCAN+rVV10": 1.33, "r²SCAN": 1.193, "PBEsol": 1.079, "LDA": 1.093, "one-shot HSE06": 1.058, "HSE06": 1.047, "spread_as_percent_of_the_main_value": 21}, "the_compound's_usual_phase": "monoclinic (P2₁/c)", "the_film's_energy_over_that_phase's_crystal_and_the_gases_meV_per_cation": {"r²SCAN+rVV10": 407.2, "r²SCAN": 386.8, "PBEsol": 354.1, "LDA": 346.6, "one-shot HSE06": 360.1, "HSE06": 357.8}, "its_own_crystal's_part_of_that_meV_per_cation": {"r²SCAN+rVV10": 44.8, "r²SCAN": 61.7, "PBEsol": 60.0, "LDA": 48.6, "one-shot HSE06": 71.9, "HSE06": 72.4}, "coverage": "3.82 × (O replaced by 2 Cl) per nm²", "energy_of_the_change_from_the_bare_film_eV": {"for": "each (O replaced by 2 Cl)", "r²SCAN+rVV10": -0.917, "r²SCAN": -0.616, "PBEsol": -0.684, "LDA": -1.174, "one-shot HSE06": -0.532, "HSE06": -0.538, "methods_agree_on_the_sign": "yes"}}, "r²SCAN+rVV10_stress": {"about": "The film's stress beyond its crystal's, as the mean of its two faces. It's positive where a face would shrink, and x is along the cell's first axis.", "excess_stress_N_per_m": {"xx": -8.42, "yy": -6.26, "xy": -0.41}}, "r²SCAN+rVV10_polarisation": {"the_crystal's_bound_charge_by_formal_charges": "0.91 e on each face of the cell (56 μC/cm²), positive on the bottom"}, "levels_eV": {"the_top's_vacuum_over_the_bottom's": {"r²SCAN+rVV10": 0.11, "r²SCAN": 0.11, "PBEsol": 0.09, "LDA": 0.08, "HSE06": 0.11}, "about_the_edges": "Against the vacuum beside each face. The film's own edges are its last filled and first empty levels, wherever in the film they lie.", "the_film's_own_edges": {"r²SCAN+rVV10": {"top": {"ionisation_energy": 8.0, "electron_affinity": 3.97}, "bottom": {"ionisation_energy": 7.89, "electron_affinity": 3.87}, "gap": 4.03}, "one-shot HSE06": {"top": {"ionisation_energy": 8.68, "electron_affinity": 3.54}, "bottom": {"ionisation_energy": 8.58, "electron_affinity": 3.43}, "gap": 5.15}, "HSE06": {"top": {"ionisation_energy": 8.66, "electron_affinity": 3.65}, "bottom": {"ionisation_energy": 8.54, "electron_affinity": 3.53}, "gap": 5.01}}}, "r²SCAN+rVV10_structure": {"about": "Coordinations are Hoppe's effective ones, with their weighted bond lengths. An anion's charge is Bader's, with its hydrogens'. A face's anions are those down to 1.2 Å under its outer layer of cations.", "space_group_within_0.05_A": "P1", "its_cut_leaves_two_like_faces": false, "the_crystal": {"coordination": 6.8, "bond_A": 2.131, "bader_charge_e": 2.66, "anions": ["4 O on 3 cations at 2.10 Å, -1.32 e", "4 O on 4 cations at 2.17 Å, -1.34 e"]}, "layers_of_cations_from_the_top": {"coordination": [5.5, 6.6, 6.8, 6.8, 6.5, 5.5], "bond_A": [2.159, 2.106, 2.11, 2.113, 2.108, 2.155], "bader_charge_e": [2.54, 2.64, 2.65, 2.65, 2.65, 2.55]}, "spacings_between_them_A": [2.374, 2.817, 2.3, 2.817, 2.384], "their_changes_from_the_crystal's_percent": [-5.7, 11.8, -8.7, 11.8, -5.4], "each_face's_anions_and_any_foreign_ones_inside": {"top": ["1 Cl on 1 cation at 2.38 Å, -0.62 e", "1 Cl on 2 cations at 2.52 Å, -0.64 e", "1 O on 2 cations at 1.92 Å, -1.19 e", "2 O on 4 cations at 2.18 Å, -1.36 e"], "bottom": ["1 Cl on 1 cation at 2.37 Å, -0.62 e", "1 Cl on 2 cations at 2.53 Å, -0.65 e", "1 O on 2 cations at 1.93 Å, -1.21 e", "2 O on 4 cations at 2.19 Å, -1.36 e"]}, "cell_A": [[5.015, 0.0, 0.0], [0.0, 5.225, 0.0], [0.0, 0.0, 31.2]], "fractional_positions": {"Cl": "0.9679 0.6797 0.7755; 0.5554 0.1635 0.7599; 0.0432 0.5025 0.2422; 0.4669 0.0237 0.2245", "O": "0.4281 0.6520 0.7232; 0.0172 0.0725 0.6756; 0.9779 0.5652 0.6738; 0.5166 0.0368 0.6630; 0.4787 0.5104 0.6471; 0.9272 0.9731 0.5946; 0.0694 0.4837 0.5934; 0.4234 0.8048 0.5728; 0.5792 0.2970 0.5708; 0.0083 0.2296 0.5096; 0.9969 0.7322 0.5092; 0.5100 0.7093 0.4934; 0.4958 0.2076 0.4922; 0.1055 0.6164 0.4332; 0.9143 0.1306 0.4305; 0.5941 0.4722 0.4070; 0.4130 0.9734 0.4061; 0.9408 0.8361 0.3596; 0.0250 0.3792 0.3396; 0.4606 0.8872 0.3259; 0.5126 0.3957 0.3258; 0.9235 0.9905 0.2825", "Hf": "0.7536 0.8208 0.7118; 0.3039 0.3338 0.6969; 0.2186 0.8025 0.6296; 0.7909 0.2936 0.6269; 0.2886 0.4784 0.5383; 0.7124 0.9738 0.5377; 0.7921 0.4612 0.4647; 0.2134 0.9636 0.4639; 0.2865 0.6376 0.3750; 0.7121 0.1471 0.3730; 0.7973 0.6666 0.3066; 0.2562 0.1583 0.2886"}}, "notes_on_the_results": {"doubts": ["This film has left the phase that it was cut from, so its values are those of what it became, and its energy for each area isn't that phase's surface energy. ", "The bare film leaves this phase, so the energy of the change from it includes that, and is only rough. "]}, "run_times": ["a crystal's r²SCAN+rVV10 relaxation in VASP, with steps from PET-MAD, 6 runs (12 atoms): 264 to 519 s each on 8 vCPUs (AMD EPYC).", "a search of the faces with the learned potential PET-MAD, 5 runs (36 to 38 atoms): 232 to 597 s each on 16 vCPUs (AMD EPYC, Intel Xeon).", "a film's r²SCAN+rVV10 relaxation in VASP, with steps from PET-MAD, 18 runs (36 to 38 atoms): 500 to 3,165 s each on 16 vCPUs (AMD EPYC, Intel Xeon).", "relaxations with the learned potential PET-MAD, 3 runs (36 to 38 atoms): 39 to 85 s each on 8 vCPUs (AMD EPYC, Intel Xeon).", "a film's single points in VASP, in r²SCAN+rVV10, r²SCAN, PBEsol and the LDA, with Bader's charges by critic2, 2 runs (36 to 38 atoms): 592 to 603 s each on 16 vCPUs (AMD EPYC).", "a film's one-shot HSE06 single point in VASP, after one in r²SCAN+rVV10, 2 runs (36 to 38 atoms): 302 to 392 s each on 16 vCPUs (AMD EPYC).", "a film's HSE06 single point in VASP, after one in r²SCAN+rVV10, 2 runs (36 to 38 atoms): 1,267 to 1,303 s each on 32 vCPUs (AMD EPYC, Intel Xeon).", "a crystal's single points in VASP, in r²SCAN+rVV10, r²SCAN, PBEsol and the LDA, with Bader's charges by critic2, 2 runs (12 atoms): 144 to 257 s each on 8 vCPUs (AMD EPYC).", "a crystal's one-shot HSE06 single point in VASP, after one in r²SCAN+rVV10, 3 runs (12 atoms): 109 to 135 s each on 8 vCPUs (AMD EPYC).", "a crystal's HSE06 single point in VASP, after one in r²SCAN+rVV10 (12 atoms): 427 s on 16 vCPUs (AMD EPYC).", "a crystal's HSE06 single point in VASP, after one in r²SCAN+rVV10, 2 runs (12 atoms): 583 to 599 s each on 32 vCPUs (AMD EPYC).", "a crystal's r²SCAN+rVV10 relaxation in VASP, with steps from PET-MAD, 3 runs (12 to 24 atoms): 415 to 482 s each on 16 vCPUs (AMD EPYC).", "a crystal's single points in VASP, in r²SCAN+rVV10, r²SCAN, PBEsol and the LDA, with Bader's charges by critic2 (12 atoms): 176 s on 16 vCPUs (AMD EPYC).", "a film's relaxation in VASP, with steps from PET-MAD, with no result: 3,354 s on 16 vCPUs (Intel Xeon).", "a molecule's r²SCAN+rVV10 relaxation in VASP, and its single points in the other functionals, 2 runs (2 to 3 atoms): 239 to 457 s each on 16 vCPUs (AMD EPYC)."]}